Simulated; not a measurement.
{"series": "On YF₃(010), one Y atom takes one acac after another", "what_changes": "their number", "about": "These values are gathered from the members' own records, and the series may have further members that aren't given here. A pair of members is compared in the methods that have both. The methods disagree on it if two put it in opposite orders, each by more than any stated margin, and it's otherwise too close to tell if one is within that margin. Signs are counted likewise. A percentage is null where the mean size is within the margin. Agreement between methods doesn't show that they're right.", "quantities": [{"quantity": "the energy to take up the last ligand from its acid, in eV", "methods_and_checks": ["A model of a step in thermal atomic layer etching. Materials and reagents are varied systematically, so this pair needn't be a known or workable etch. Each value is the energy of its equation's right side less the left, so a large positive one is a very unfavourable step. What isn't in square brackets is a gas. Each gas is the one written molecule, though some would condense or form dimers, as those of Al and Ga do strongly. Plane-wave PAW DFT, with no zero-point terms. Learned potentials proposed the structures, r²SCAN+rVV10 converged them, and any other method is a single point on those. RPBE has no dispersion term, so can put a state that dispersion binds, as it does a large adsorbed molecule, far too high. This sort missed our check against the temperatures at which chlorosilanes and TiCl₄ begin to etch fluoride powders, which tests only an order. Over 17 cases, the energy of an atom's whole removal from one flat face in r²SCAN+rVV10 put 28 of 38 like pairs (74%) in the measured order, where the mark was 75% and chance gives 50%. Those cases rest on seven slabs, and no other ligand or sort of surface was tested. With two or more ligands on the atom, one search alone can miss a far lower form. "], "members": [{"member": "1", "note": "[surface] + Hacac → [Y with 1 acac] + HF. acac is acetylacetonate.", "r²SCAN+rVV10": -0.08, "HSE06-D3(BJ)": -0.16, "rev-vdW-DF2": 0.02, "RPBE": 0.75, "ωB97M-V": -0.19}, {"member": "2", "note": "[Y with 1 acac] + Hacac → [Y with 2 acac] + HF. acac is acetylacetonate.", "r²SCAN+rVV10": 0.08, "HSE06-D3(BJ)": 0.03, "rev-vdW-DF2": 0.19, "RPBE": 1.21, "ωB97M-V": -0.07}, {"member": "3", "note": "[Y with 2 acac] + Hacac → [Y with 3 acac] + HF. acac is acetylacetonate. By a learned potential, the surface with 3 acac on its Y atom and 3 F fewer is metastable by about 0.6 eV.", "r²SCAN+rVV10": 0.43, "HSE06-D3(BJ)": 0.48, "rev-vdW-DF2": 0.65, "RPBE": 2.0, "ωB97M-V": 0.29}], "agreement": {"margin": 0.03, "all methods but RPBE": {"on_each_member's_sign": {"agree": 1, "disagree": 1, "too_close_to_tell": 1}, "on_each_pair's_order": {"agree": 3, "disagree": 0}}, "all methods": {"on_each_member's_sign": {"agree": 1, "disagree": 2}, "on_each_pair's_order": {"agree": 3, "disagree": 0}}, "HSE06-D3(BJ) against r²SCAN+rVV10": {"on_each_member's_sign": {"agree": 2, "disagree": 0, "too_close_to_tell": 1}, "on_each_pair's_order": {"agree": 3, "disagree": 0}, "mean_difference": -0.0267, "mean_absolute_difference_as_percent_of_the_mean_size": 30.5, "mean_absolute_difference_in_changes_between_members_as_percent_of_their_mean_size": 25.5}, "rev-vdW-DF2 against r²SCAN+rVV10": {"on_each_member's_sign": {"agree": 2, "disagree": 0, "too_close_to_tell": 1}, "on_each_pair's_order": {"agree": 3, "disagree": 0}, "mean_difference": 0.143, "mean_absolute_difference_as_percent_of_the_mean_size": 72.9, "mean_absolute_difference_in_changes_between_members_as_percent_of_their_mean_size": 23.5}, "ωB97M-V against r²SCAN+rVV10": {"on_each_member's_sign": {"agree": 2, "disagree": 1}, "on_each_pair's_order": {"agree": 3, "disagree": 0}, "mean_difference": -0.133, "mean_absolute_difference_as_percent_of_the_mean_size": 67.8, "mean_absolute_difference_in_changes_between_members_as_percent_of_their_mean_size": 7.8}, "RPBE against r²SCAN+rVV10": {"on_each_member's_sign": {"agree": 2, "disagree": 1}, "on_each_pair's_order": {"agree": 3, "disagree": 0}, "mean_difference": 1.18, "mean_absolute_difference_as_percent_of_the_mean_size": 598.3, "mean_absolute_difference_in_changes_between_members_as_percent_of_their_mean_size": 145.1}}}, {"quantity": "the energy for the atom to leave with its ligands, in eV", "methods_and_checks": ["A model of a step in thermal atomic layer etching. Materials and reagents are varied systematically, so this pair needn't be a known or workable etch. Each value is the energy of its equation's right side less the left, so a large positive one is a very unfavourable step. What isn't in square brackets is a gas. Each gas is the one written molecule, though some would condense or form dimers, as those of Al and Ga do strongly. Plane-wave PAW DFT, with no zero-point terms. Learned potentials proposed the structures, r²SCAN+rVV10 converged them, and any other method is a single point on those. RPBE has no dispersion term, so can put a state that dispersion binds, as it does a large adsorbed molecule, far too high. This sort missed our check against the temperatures at which chlorosilanes and TiCl₄ begin to etch fluoride powders, which tests only an order. Over 17 cases, the energy of an atom's whole removal from one flat face in r²SCAN+rVV10 put 28 of 38 like pairs (74%) in the measured order, where the mark was 75% and chance gives 50%. Those cases rest on seven slabs, and no other ligand or sort of surface was tested. With two or more ligands on the atom, one search alone can miss a far lower form. "], "members": [{"member": "1", "note": "[Y with 1 acac] → [vacancy] + YF₂(acac).", "r²SCAN+rVV10": 5.83, "HSE06-D3(BJ)": 5.28, "rev-vdW-DF2": 4.83, "RPBE": 2.15, "ωB97M-V": 5.96}, {"member": "2", "note": "[Y with 2 acac] → [vacancy] + YF(acac)₂.", "r²SCAN+rVV10": 5.35, "HSE06-D3(BJ)": 4.84, "rev-vdW-DF2": 4.35, "RPBE": 0.8, "ωB97M-V": 5.56}, {"member": "3", "note": "[Y with 3 acac] → [vacancy] + Y(acac)₃. By a learned potential, the surface with 3 acac on its Y atom and 3 F fewer is metastable by about 0.6 eV.", "r²SCAN+rVV10": 4.75, "HSE06-D3(BJ)": 4.18, "rev-vdW-DF2": 3.61, "RPBE": -1.08, "ωB97M-V": 5.0}], "agreement": {"margin": 0.03, "all methods but RPBE": {"on_each_member's_sign": {"agree": 3, "disagree": 0}, "on_each_pair's_order": {"agree": 3, "disagree": 0}}, "all methods": {"on_each_member's_sign": {"agree": 2, "disagree": 1}, "on_each_pair's_order": {"agree": 3, "disagree": 0}}, "HSE06-D3(BJ) against r²SCAN+rVV10": {"on_each_member's_sign": {"agree": 3, "disagree": 0}, "on_each_pair's_order": {"agree": 3, "disagree": 0}, "mean_difference": -0.543, "mean_absolute_difference_as_percent_of_the_mean_size": 10.2, "mean_absolute_difference_in_changes_between_members_as_percent_of_their_mean_size": 5.6}, "rev-vdW-DF2 against r²SCAN+rVV10": {"on_each_member's_sign": {"agree": 3, "disagree": 0}, "on_each_pair's_order": {"agree": 3, "disagree": 0}, "mean_difference": -1.05, "mean_absolute_difference_as_percent_of_the_mean_size": 19.7, "mean_absolute_difference_in_changes_between_members_as_percent_of_their_mean_size": 13.0}, "ωB97M-V against r²SCAN+rVV10": {"on_each_member's_sign": {"agree": 3, "disagree": 0}, "on_each_pair's_order": {"agree": 3, "disagree": 0}, "mean_difference": 0.197, "mean_absolute_difference_as_percent_of_the_mean_size": 3.7, "mean_absolute_difference_in_changes_between_members_as_percent_of_their_mean_size": 11.1}, "RPBE against r²SCAN+rVV10": {"on_each_member's_sign": {"agree": 2, "disagree": 1}, "on_each_pair's_order": {"agree": 3, "disagree": 0}, "mean_difference": -4.69, "mean_absolute_difference_as_percent_of_the_mean_size": 88.3, "mean_absolute_difference_in_changes_between_members_as_percent_of_their_mean_size": 199.1}}}, {"quantity": "the energy of the whole removal from this site, in eV", "methods_and_checks": ["A model of a step in thermal atomic layer etching. Materials and reagents are varied systematically, so this pair needn't be a known or workable etch. Each value is the energy of its equation's right side less the left, so a large positive one is a very unfavourable step. What isn't in square brackets is a gas. Each gas is the one written molecule, though some would condense or form dimers, as those of Al and Ga do strongly. Plane-wave PAW DFT, with no zero-point terms. Learned potentials proposed the structures, r²SCAN+rVV10 converged them, and any other method is a single point on those. RPBE has no dispersion term, so can put a state that dispersion binds, as it does a large adsorbed molecule, far too high. This sort missed our check against the temperatures at which chlorosilanes and TiCl₄ begin to etch fluoride powders, which tests only an order. Over 17 cases, the energy of an atom's whole removal from one flat face in r²SCAN+rVV10 put 28 of 38 like pairs (74%) in the measured order, where the mark was 75% and chance gives 50%. Those cases rest on seven slabs, and no other ligand or sort of surface was tested. With two or more ligands on the atom, one search alone can miss a far lower form. "], "members": [{"member": "1", "note": "[surface] + Hacac → [vacancy] + YF₂(acac) + HF.", "r²SCAN+rVV10": 5.74, "HSE06-D3(BJ)": 5.11, "rev-vdW-DF2": 4.85, "RPBE": 2.9, "ωB97M-V": 5.77}, {"member": "2", "note": "[surface] + 2 Hacac → [vacancy] + YF(acac)₂ + 2 HF.", "r²SCAN+rVV10": 5.35, "HSE06-D3(BJ)": 4.7, "rev-vdW-DF2": 4.55, "RPBE": 2.76, "ωB97M-V": 5.3}, {"member": "3", "note": "[surface] + 3 Hacac → [vacancy] + Y(acac)₃ + 3 HF.", "r²SCAN+rVV10": 5.18, "HSE06-D3(BJ)": 4.52, "rev-vdW-DF2": 4.48, "RPBE": 2.89, "ωB97M-V": 5.03}], "agreement": {"margin": 0.03, "all methods but RPBE": {"on_each_member's_sign": {"agree": 3, "disagree": 0}, "on_each_pair's_order": {"agree": 3, "disagree": 0}}, "all methods": {"on_each_member's_sign": {"agree": 3, "disagree": 0}, "on_each_pair's_order": {"agree": 1, "disagree": 1, "too_close_to_tell": 1}}, "HSE06-D3(BJ) against r²SCAN+rVV10": {"on_each_member's_sign": {"agree": 3, "disagree": 0}, "on_each_pair's_order": {"agree": 3, "disagree": 0}, "mean_difference": -0.647, "mean_absolute_difference_as_percent_of_the_mean_size": 11.9, "mean_absolute_difference_in_changes_between_members_as_percent_of_their_mean_size": 5.4}, "rev-vdW-DF2 against r²SCAN+rVV10": {"on_each_member's_sign": {"agree": 3, "disagree": 0}, "on_each_pair's_order": {"agree": 3, "disagree": 0}, "mean_difference": -0.797, "mean_absolute_difference_as_percent_of_the_mean_size": 14.7, "mean_absolute_difference_in_changes_between_members_as_percent_of_their_mean_size": 33.9}, "ωB97M-V against r²SCAN+rVV10": {"on_each_member's_sign": {"agree": 3, "disagree": 0}, "on_each_pair's_order": {"agree": 3, "disagree": 0}, "mean_difference": -0.0567, "mean_absolute_difference_as_percent_of_the_mean_size": 1.4, "mean_absolute_difference_in_changes_between_members_as_percent_of_their_mean_size": 32.1}, "RPBE against r²SCAN+rVV10": {"on_each_member's_sign": {"agree": 3, "disagree": 0}, "on_each_pair's_order": {"agree": 1, "disagree": 1, "too_close_to_tell": 1}, "mean_difference": -2.57, "mean_absolute_difference_as_percent_of_the_mean_size": 47.4, "mean_absolute_difference_in_changes_between_members_as_percent_of_their_mean_size": 98.2}}}, {"quantity": "the energy of the whole removal from the bulk crystal, in eV", "methods_and_checks": ["A model of a step in thermal atomic layer etching. Materials and reagents are varied systematically, so this pair needn't be a known or workable etch. Each value is the energy of its equation's right side less the left, so a large positive one is a very unfavourable step. What isn't in square brackets is a gas. Each gas is the one written molecule, though some would condense or form dimers, as those of Al and Ga do strongly. Plane-wave PAW DFT, with no zero-point terms. Learned potentials proposed the structures, r²SCAN+rVV10 converged them, and any other method is a single point on those. RPBE has no dispersion term, so can put a state that dispersion binds, as it does a large adsorbed molecule, far too high. This sort missed our check against the temperatures at which chlorosilanes and TiCl₄ begin to etch fluoride powders, which tests only an order. Over 17 cases, the energy of an atom's whole removal from one flat face in r²SCAN+rVV10 put 28 of 38 like pairs (74%) in the measured order, where the mark was 75% and chance gives 50%. Those cases rest on seven slabs, and no other ligand or sort of surface was tested. With two or more ligands on the atom, one search alone can miss a far lower form. "], "members": [{"member": "1", "note": "[Y's share of the crystal] + Hacac → YF₂(acac) + HF.", "r²SCAN+rVV10": 3.99, "HSE06-D3(BJ)": 3.64, "rev-vdW-DF2": 3.37, "RPBE": 2.01, "ωB97M-V": 3.93}, {"member": "2", "note": "[Y's share of the crystal] + 2 Hacac → YF(acac)₂ + 2 HF.", "r²SCAN+rVV10": 3.6, "HSE06-D3(BJ)": 3.23, "rev-vdW-DF2": 3.07, "RPBE": 1.87, "ωB97M-V": 3.46}, {"member": "3", "note": "[Y's share of the crystal] + 3 Hacac → Y(acac)₃ + 3 HF.", "r²SCAN+rVV10": 3.43, "HSE06-D3(BJ)": 3.05, "rev-vdW-DF2": 3.0, "RPBE": 1.99, "ωB97M-V": 3.19}], "agreement": {"margin": 0.03, "all methods but RPBE": {"on_each_member's_sign": {"agree": 3, "disagree": 0}, "on_each_pair's_order": {"agree": 3, "disagree": 0}}, "all methods": {"on_each_member's_sign": {"agree": 3, "disagree": 0}, "on_each_pair's_order": {"agree": 1, "disagree": 1, "too_close_to_tell": 1}}, "HSE06-D3(BJ) against r²SCAN+rVV10": {"on_each_member's_sign": {"agree": 3, "disagree": 0}, "on_each_pair's_order": {"agree": 3, "disagree": 0}, "mean_difference": -0.367, "mean_absolute_difference_as_percent_of_the_mean_size": 10.0, "mean_absolute_difference_in_changes_between_members_as_percent_of_their_mean_size": 5.4}, "rev-vdW-DF2 against r²SCAN+rVV10": {"on_each_member's_sign": {"agree": 3, "disagree": 0}, "on_each_pair's_order": {"agree": 3, "disagree": 0}, "mean_difference": -0.527, "mean_absolute_difference_as_percent_of_the_mean_size": 14.3, "mean_absolute_difference_in_changes_between_members_as_percent_of_their_mean_size": 33.9}, "ωB97M-V against r²SCAN+rVV10": {"on_each_member's_sign": {"agree": 3, "disagree": 0}, "on_each_pair's_order": {"agree": 3, "disagree": 0}, "mean_difference": -0.147, "mean_absolute_difference_as_percent_of_the_mean_size": 4.0, "mean_absolute_difference_in_changes_between_members_as_percent_of_their_mean_size": 32.1}, "RPBE against r²SCAN+rVV10": {"on_each_member's_sign": {"agree": 3, "disagree": 0}, "on_each_pair's_order": {"agree": 1, "disagree": 1, "too_close_to_tell": 1}, "mean_difference": -1.72, "mean_absolute_difference_as_percent_of_the_mean_size": 46.7, "mean_absolute_difference_in_changes_between_members_as_percent_of_their_mean_size": 96.4}}}, {"quantity": "the energy to take up the last ligand from another reagent, in eV", "methods_and_checks": ["A model of a step in thermal atomic layer etching. Materials and reagents are varied systematically, so this pair needn't be a known or workable etch. Each value is the energy of its equation's right side less the left, so a large positive one is a very unfavourable step. What isn't in square brackets is a gas. Each gas is the one written molecule, though some would condense or form dimers, as those of Al and Ga do strongly. Plane-wave PAW DFT, with no zero-point terms. Learned potentials proposed the structures, r²SCAN+rVV10 converged them, and any other method is a single point on those. RPBE has no dispersion term, so can put a state that dispersion binds, as it does a large adsorbed molecule, far too high. This sort missed our check against the temperatures at which chlorosilanes and TiCl₄ begin to etch fluoride powders, which tests only an order. Over 17 cases, the energy of an atom's whole removal from one flat face in r²SCAN+rVV10 put 28 of 38 like pairs (74%) in the measured order, where the mark was 75% and chance gives 50%. Those cases rest on seven slabs, and no other ligand or sort of surface was tested. With two or more ligands on the atom, one search alone can miss a far lower form. "], "members": [{"member": "1", "note": "[surface] + Sn(acac)₂ → [Y with 1 acac] + SnF(acac).", "r²SCAN+rVV10": -0.31, "HSE06-D3(BJ)": -0.39, "rev-vdW-DF2": -0.24, "RPBE": 0.18, "ωB97M-V": -0.33}, {"member": "2", "note": "[Y with 1 acac] + Sn(acac)₂ → [Y with 2 acac] + SnF(acac).", "r²SCAN+rVV10": -0.15, "HSE06-D3(BJ)": -0.2, "rev-vdW-DF2": -0.07, "RPBE": 0.65, "ωB97M-V": -0.22}, {"member": "3", "note": "[Y with 2 acac] + Sn(acac)₂ → [Y with 3 acac] + SnF(acac). By a learned potential, the surface with 3 acac on its Y atom and 3 F fewer is metastable by about 0.6 eV.", "r²SCAN+rVV10": 0.2, "HSE06-D3(BJ)": 0.25, "rev-vdW-DF2": 0.39, "RPBE": 1.44, "ωB97M-V": 0.14}], "agreement": {"margin": 0.03, "all methods but RPBE": {"on_each_member's_sign": {"agree": 3, "disagree": 0}, "on_each_pair's_order": {"agree": 3, "disagree": 0}}, "all methods": {"on_each_member's_sign": {"agree": 1, "disagree": 2}, "on_each_pair's_order": {"agree": 3, "disagree": 0}}, "HSE06-D3(BJ) against r²SCAN+rVV10": {"on_each_member's_sign": {"agree": 3, "disagree": 0}, "on_each_pair's_order": {"agree": 3, "disagree": 0}, "mean_difference": -0.0267, "mean_absolute_difference_as_percent_of_the_mean_size": 27.3, "mean_absolute_difference_in_changes_between_members_as_percent_of_their_mean_size": 25.5}, "rev-vdW-DF2 against r²SCAN+rVV10": {"on_each_member's_sign": {"agree": 3, "disagree": 0}, "on_each_pair's_order": {"agree": 3, "disagree": 0}, "mean_difference": 0.113, "mean_absolute_difference_as_percent_of_the_mean_size": 51.5, "mean_absolute_difference_in_changes_between_members_as_percent_of_their_mean_size": 23.5}, "ωB97M-V against r²SCAN+rVV10": {"on_each_member's_sign": {"agree": 3, "disagree": 0}, "on_each_pair's_order": {"agree": 3, "disagree": 0}, "mean_difference": -0.05, "mean_absolute_difference_as_percent_of_the_mean_size": 22.7, "mean_absolute_difference_in_changes_between_members_as_percent_of_their_mean_size": 9.8}, "RPBE against r²SCAN+rVV10": {"on_each_member's_sign": {"agree": 1, "disagree": 2}, "on_each_pair's_order": {"agree": 3, "disagree": 0}, "mean_difference": 0.843, "mean_absolute_difference_as_percent_of_the_mean_size": 383.3, "mean_absolute_difference_in_changes_between_members_as_percent_of_their_mean_size": 147.1}}}, {"quantity": "the energy of the whole removal from this site by that reagent, in eV", "methods_and_checks": ["A model of a step in thermal atomic layer etching. Materials and reagents are varied systematically, so this pair needn't be a known or workable etch. Each value is the energy of its equation's right side less the left, so a large positive one is a very unfavourable step. What isn't in square brackets is a gas. Each gas is the one written molecule, though some would condense or form dimers, as those of Al and Ga do strongly. Plane-wave PAW DFT, with no zero-point terms. Learned potentials proposed the structures, r²SCAN+rVV10 converged them, and any other method is a single point on those. RPBE has no dispersion term, so can put a state that dispersion binds, as it does a large adsorbed molecule, far too high. This sort missed our check against the temperatures at which chlorosilanes and TiCl₄ begin to etch fluoride powders, which tests only an order. Over 17 cases, the energy of an atom's whole removal from one flat face in r²SCAN+rVV10 put 28 of 38 like pairs (74%) in the measured order, where the mark was 75% and chance gives 50%. Those cases rest on seven slabs, and no other ligand or sort of surface was tested. With two or more ligands on the atom, one search alone can miss a far lower form. "], "members": [{"member": "1", "note": "[surface] + Sn(acac)₂ → [vacancy] + YF₂(acac) + SnF(acac).", "r²SCAN+rVV10": 5.52, "HSE06-D3(BJ)": 4.88, "rev-vdW-DF2": 4.59, "RPBE": 2.33, "ωB97M-V": 5.62}, {"member": "2", "note": "[surface] + 2 Sn(acac)₂ → [vacancy] + YF(acac)₂ + 2 SnF(acac).", "r²SCAN+rVV10": 4.89, "HSE06-D3(BJ)": 4.25, "rev-vdW-DF2": 4.03, "RPBE": 1.63, "ωB97M-V": 5.0}, {"member": "3", "note": "[surface] + 3 Sn(acac)₂ → [vacancy] + Y(acac)₃ + 3 SnF(acac).", "r²SCAN+rVV10": 4.5, "HSE06-D3(BJ)": 3.83, "rev-vdW-DF2": 3.69, "RPBE": 1.19, "ωB97M-V": 4.59}], "agreement": {"margin": 0.03, "all methods but RPBE": {"on_each_member's_sign": {"agree": 3, "disagree": 0}, "on_each_pair's_order": {"agree": 3, "disagree": 0}}, "all methods": {"on_each_member's_sign": {"agree": 3, "disagree": 0}, "on_each_pair's_order": {"agree": 3, "disagree": 0}}, "HSE06-D3(BJ) against r²SCAN+rVV10": {"on_each_member's_sign": {"agree": 3, "disagree": 0}, "on_each_pair's_order": {"agree": 3, "disagree": 0}, "mean_difference": -0.65, "mean_absolute_difference_as_percent_of_the_mean_size": 13.1, "mean_absolute_difference_in_changes_between_members_as_percent_of_their_mean_size": 2.9}, "rev-vdW-DF2 against r²SCAN+rVV10": {"on_each_member's_sign": {"agree": 3, "disagree": 0}, "on_each_pair's_order": {"agree": 3, "disagree": 0}, "mean_difference": -0.867, "mean_absolute_difference_as_percent_of_the_mean_size": 17.4, "mean_absolute_difference_in_changes_between_members_as_percent_of_their_mean_size": 11.8}, "ωB97M-V against r²SCAN+rVV10": {"on_each_member's_sign": {"agree": 3, "disagree": 0}, "on_each_pair's_order": {"agree": 3, "disagree": 0}, "mean_difference": 0.1, "mean_absolute_difference_as_percent_of_the_mean_size": 2.0, "mean_absolute_difference_in_changes_between_members_as_percent_of_their_mean_size": 2.0}, "RPBE against r²SCAN+rVV10": {"on_each_member's_sign": {"agree": 3, "disagree": 0}, "on_each_pair's_order": {"agree": 3, "disagree": 0}, "mean_difference": -3.25, "mean_absolute_difference_as_percent_of_the_mean_size": 65.5, "mean_absolute_difference_in_changes_between_members_as_percent_of_their_mean_size": 11.8}}}]}